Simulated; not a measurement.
{"formula": "Cu4Zn3Al2", "space_group": "P-3m1", "property": "orbital make-up of the electronic states", "method": {"name": "r²SCAN, with Löwdin's projections of the states", "program": "our DFT code", "known_error": "In our tests on 61 crystals, our DFT code and VASP agreed within 0.05 eV on a centre and 1 point on a share nine times in ten, but another choice of orbitals often changes a share by 10 to 60% of itself, and typically moves a centre by 0.1 eV, or by 0.3 for an early metal's d and 0.7 for a metal's p."}, "notes": ["Our DFT code projects the states on free atoms' orbitals, made orthogonal by Löwdin's method, and our own script averages over energy, so counts and shares are approximate.", "A shell's centre is the mean energy of the middle 80% of its filled states, over all its element's atoms, and its marks are the means around their 10% and 90% points. Its count includes its share of the bonds, so a formally empty shell has one too.", "In our tests against measurement (in arXiv:1505.05245 and arXiv:2007.11150), r²SCAN put the d states of Zn and Cd 1.6 to 3.2 eV too high.", "Energies are from the Fermi level, and states are counted down to −12 eV, or −17 for Zn 3d and Al 3p. A shell may have gaps between its marks, so its centre is a mean and needn't be a level. Weight in a distant band can pull a mark far out, and the centre too.", "Densities of states are of both spins, and are converged to about 5%, except beside narrow peaks and in dips. Those at the Fermi level are averaged over about 0.1 eV, so beside a steep edge they take in its tail."], "caution": "Some of these results are doubtful; see the notes after them.", "values": {"filled_shells": {"Cu 3d": {"electrons_per_atom": 9.8, "centre_eV": -4.03, "lower_mark_eV": -5.2, "upper_mark_eV": -3.1}, "Zn 3d": {"electrons_per_atom": 10.0, "centre_eV": -8.19, "lower_mark_eV": -8.6, "upper_mark_eV": -7.5}, "Al 3p": {"electrons_per_atom": 3.2, "centre_eV": -4.33, "lower_mark_eV": -8.6, "upper_mark_eV": -1.0}}, "states_at_the_fermi_level_per_eV_per_atom": 0.15, "mean_states_per_eV_per_atom_in_ranges_from_the_fermi_level": {"−1.5 to 0 eV": 0.23, "−0.3 to 0 eV": 0.17, "0 to 0.3 eV": 0.15, "0 to 1.5 eV": 0.22}, "shares_at_the_fermi_level_percent": {"Al 3p": 35, "Cu 3d": 12, "Zn 3d": 1, "the rest": 51}, "states_at_the_fermi_level_per_eV_per_atom_of_its_element": {"Cu 3d": 0.041, "Zn 3d": 0.006, "Al 3p": 0.25}}, "structure": {"cell": {"a": 4.149, "c": 7.718}, "sites": [["Cu", "2c", 0, 0, 0.3331], ["Cu", "2d", "1/3", "2/3", 0.1109], ["Zn", "1a", 0, 0, 0], ["Zn", "2d", "1/3", "2/3", 0.4352], ["Al", "2d", "1/3", "2/3", 0.7827]], "relaxed_in": "r²SCAN", "starting_structure": "a calculated one from the Alexandria database"}, "ground_state": {"method": "r²SCAN", "program": "our DFT code", "energy_above_hull_meV_per_atom": 36, "magnetic_order": "none"}, "notes_on_the_results": {"notes": ["Within 1.5 eV of the Fermi level the density of states, per eV and atom and averaged over about 0.1 eV, is highest (0.35) at the upper end of that range. Within 1.5 eV of the Fermi level it is lowest (0.14) at +0.40 eV.", "The rest of the states lies in shells that aren't named, such as most elements' outer s, or in no orbital, as between the atoms. At the Fermi level it is so large that the named shells are a poor description. Most metals' empty p shells aren't projected on, so their neighbours' counts and shares take in part of that weight."]}, "run_times": {"this_property": ["Our DFT code, r²SCAN single point with density of states (9 atoms, 500 k-points, 2,916-point k-mesh for the density of states): 15 s on 16 vCPUs (AMD EPYC)."]}}